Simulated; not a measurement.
{"formula": "TlGeSbO4", "space_group": "P2_1/m", "property": "relaxed structure and formation energy", "method": {"name": "r²SCAN+rVV10", "program": "our DFT code", "known_error": "On layered crystals in our tests, it missed measured formation enthalpies by 0.08 eV per atom and volumes by 1.9% on average. Its competing phases and elements may have used any of our builds. Put on one zero, their energies agreed within 0.13 meV per atom in nine of ten, but about one magnetic run in fifty ended in another state."}, "notes": ["A learned potential took the relaxation's first steps, and DFT finished it. No distortion of lower symmetry was looked for, except any that an order of spins or orbitals brings, so the crystal may be unstable against one.", "The values with spin–orbit coupling rest on a further run, with no atom moved. All the others leave it out. In our tests on six compounds, our DFT code and VASP differed by 0.01 eV per atom on average in the coupling's effect on the formation energy.", "The hull is built from a list of measured and predicted phases of these elements, in the same method. Most of those were relaxed by a learned potential and then loosely by DFT, which in a few left the potential's cell as it was.", "Without spin–orbit coupling, which lowers free atoms of Tl, Pb, Bi and Po, the cohesive energy is too high.", "A label such as O1 counts that element's sites, in the structure's order.", "Our list of phases has no other structure of this formula, so none was compared.", "The gap in r²SCAN+rVV10 is typically 20 to 30% too narrow, by our tests."], "caution": "Some of these results are doubtful; see the notes after them.", "structure": {"cell": {"a": 5.777, "b": 5.661, "c": 8.534, "beta": 121.47}, "sites": [["Tl", "2e", 0.0899, 0.25, -0.0689], ["Ge", "2e", 0.784, 0.25, 0.2734], ["Sb", "2e", 0.3722, 0.25, 0.6129], ["O", "2e", 1.005, 0.25, 0.1984], ["O", "2e", 0.9783, 0.25, 0.5197], ["O", "4f", 0.438, 0.5024, 0.7927]], "relaxed_in": "r²SCAN+rVV10", "before_relaxation": {"source": "a calculated one from the Alexandria database", "space_group": "P2_1/m", "cell": {"a": 6.953, "b": 5.737, "c": 8.003, "beta": 111.47}, "sites": [["Tl", "2e", 0.2133, 0.25, 0.0193], ["Ge", "2e", 0.7995, 0.25, 0.288], ["Sb", "2e", 0.2792, 0.25, 0.5406], ["O", "2e", 0.9093, 0.25, 0.1274], ["O", "2e", 0.9835, 0.25, 0.5182], ["O", "4f", 0.3652, 0.5019, 0.725]]}}, "values": {"formation_energy_eV_per_atom": -1.426, "energy_above_hull_meV_per_atom": 89, "cohesive_energy_eV_per_atom": 4.37, "band_gap_eV": 3.05, "gap_is_direct": false, "least_direct_gap_eV": 3.26, "density_g_per_cm3": 6.46, "volume_Å3_per_atom": 17.0, "magnetic_order": "none", "formation_energy_with_spin_orbit_eV_per_atom": -1.396, "band_gap_with_spin_orbit_eV": 2.98, "least_direct_gap_with_spin_orbit_eV": 3.17, "dimensions_of_bonding": 2, "is_polar": false, "nearest_neighbours_Å": {"Ge–O": 1.7, "Sb–O": 1.98, "Tl–O": 2.57}, "neighbours": {"Tl": "5 O (1 at 2.57, 2 at 2.87 and 2 at 2.98 Å) [3 more O at 3.16 to 3.22 Å]", "Ge": "4 O (1 at 1.70, 2 at 1.78 and 1 at 1.79 Å) [GeO₄ tetrahedron, angles 104 to 116°]", "Sb": "3 O at 1.98 Å [SbO₃ trigonal pyramid]", "O1": "1 Ge at 1.70 Å and 3 Tl (1 at 2.57 and 2 at 2.98 Å)", "O2": "1 Ge at 1.79 Å and 1 Sb at 1.98 Å (Ge–O–Sb 111°)", "O3": "1 Ge at 1.78 Å, 1 Sb at 1.98 Å (Ge–O–Sb 120°) and 1 Tl at 2.87 Å"}, "shortest_distances_of_other_pairs_Å": {"Ge–Sb": 3.11, "Tl–Tl": 3.43, "Tl–Ge": 3.52, "Tl–Sb": 3.58}, "lowest_mixture_of_other_formulas": [{"formula": "TlSbO2", "space_group": "Pbcm", "share_of_atoms": 0.571, "formation_energy_eV_per_atom": -1.224, "structure_is_from": "our own calculations"}, {"formula": "GeO2", "space_group": "P4_2/mnm", "share_of_atoms": 0.429, "formation_energy_eV_per_atom": -1.903, "structure_is_from": "the Materials Project"}], "energy_above_that_mixture_meV_per_atom": 89}, "notes_on_the_results": {"notes": ["The crystal's relaxation moved far from the starting structure.", "Through its 5 O, Tl shares edges with 2 Tl and 1 Ge, and corners with 2 Tl (Tl–O–Tl 143°), 3 Ge and 2 Sb. Through its 4 O, Ge shares an edge with 1 Tl, and corners with 3 Tl and 3 Sb. Through its 3 O, Sb shares corners with 2 Tl and 3 Ge.", "The strongest bonds, judged by their lengths, form layers, and the shortest contact between those is Tl–O at 2.98 Å. The longer bonds between the layers would make it count as three-dimensional if all were about 0.1 Å shorter, so calling it layered says little about how firmly the layers hold.", "The formation energy is relative to hcp Tl, diamond Ge, rhombohedral Sb and O₂ molecules.", "No moments survive from a start with parallel spins.", "The band gap is indirect, from a point near k = (0.48, 0.47, −0.47) to a point near k = (0.43, 0.26, −0.81). The least direct gap lies at a point near k = (0.37, 0.39, −0.6). Here k is in the reciprocal axes of the conventional cell."]}, "run_times": {"relaxation_and_ground_state": ["The learned potential PET-MAD, first guess at the structure, which DFT may not use (14 atoms): 14 s on 4 vCPUs (AMD EPYC).", "Our DFT code, r²SCAN+rVV10 single point, 2 runs (14 atoms): 6 s (30 k-points) and 9 s (36 k-points, spin-polarised) on 4 vCPUs (AMD EPYC).", "Our DFT code, r²SCAN+rVV10 relaxation, 3 runs (14 atoms): from 3 s (36 k-points, 2 steps) to 10 s (36 k-points, 14 steps) on 16 vCPUs, summing to 21 s.", "Our DFT code, r²SCAN+rVV10 single point with band energies, 3 runs (14 atoms, 36 k-points): from 7 s (bands at 49 k-points) to 28 s (bands at 90 k-points) on 16 vCPUs (Intel Xeon), summing to 45 s.", "Our DFT code, r²SCAN+rVV10 single point with band energies, 3 runs (14 atoms, 36 k-points, bands at 10 k-points): 7 to 8 s each on 4 vCPUs (Intel Xeon), summing to 23 s.", "Our DFT code, r²SCAN+rVV10+SOC single point with band energies (14 atoms, 30 k-points, bands at 16 k-points): 8 s on 16 vCPUs (Intel Xeon).", "Together these used 23 vCPU-minutes."]}}